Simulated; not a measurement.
{"formula": "GdPt", "space_group": "Pnma", "property": "relaxed structure and ground state", "method": {"name": "r²SCAN0", "program": "dft", "in_general": "The crystal is relaxed with density functional theory in a plane-wave PAW code, using r²SCAN0, a hybrid of r²SCAN with a quarter of exact exchange, with spin. DFT starts from a learned potential's guess (PET-MAD or PET-OMat) where that lies near the starting structure, and from the starting structure too where the guess goes far. A few collinear magnetic orders are tried wherever a moment survives, and the relaxation keeps the starting symmetry unless such an order lowers it. All this is at 0 K, for perfectly ordered crystals, without zero-point energy, spin–orbit coupling, a Hubbard U or long-range dispersion forces. Here r²SCAN relaxes each crystal first and searches its magnetic orders. r²SCAN0 then relaxes it again on a coarser k-mesh, and its energy is corrected to the usual mesh by the change that r²SCAN shows between the two. In HSE06, where we tested it, that leaves an error of about 2 meV per atom in an insulator, and up to 20 in a metal. Where both functionals give a crystal no moments and a gap of over 0.15 eV, and r²SCAN shows that the coarser mesh displaces its structure, that is corrected in the same way."}, "notes": ["r²SCAN0 began from r²SCAN's result, and ran on a coarser k-mesh. Its energy is corrected to the usual mesh by the change that r²SCAN shows between the two, which in a metal leaves it uncertain by 5 to 20 meV per atom."], "caution": "Some of these results are doubtful; see the notes after them.", "values": {"volume_Å3_per_atom": 22.64, "density_g_per_cm3": 12.92, "band_gap_eV": 0.0, "magnetic_order": "ferromagnetic", "net_spin_moment_μB_per_formula_unit": 7.24, "largest_atomic_spin_moment_μB": 7.11}, "structure": {"cell": {"a": 7.141, "b": 4.534, "c": 5.595}, "sites": [["Gd", "4c", 0.1829, 0.25, 0.1428], ["Pt", "4c", 0.0431, 0.25, 0.6542]], "relaxed_in": "r²SCAN0", "starting_structure": "a measured one from the Crystallography Open Database", "before_relaxation": {"space_group": "Pnma", "cell": {"a": 7.164, "b": 4.458, "c": 5.574}, "sites": [["Gd", "4c", 0.185, 0.25, 0.144], ["Pt", "4c", 0.04, 0.25, 0.653]]}}, "measured": ["Measured at an unlisted temperature: a = 7.164 Å, b = 4.458 Å and c = 5.574 Å (Acta Crystallographica 14, 946, 1961; COD 2310168). The relaxed volume is 1.8% larger. In the measured cell, the relaxed fractional coordinates put every atom within 0.03 Å of its measured place."], "notes_on_the_results": {"notes": ["Relaxed GdPt: space group Pnma, 8 atoms in the primitive cell, 22.64 Å³ per atom, 12.92 g/cm³", "Neighbours: Gd has 7 Pt at 2.91 to 3.06 Å and 8 Gd (4 at 3.73, 2 at 3.77 and 2 at 3.81 Å). Pt has 7 Gd at 2.91 to 3.06 Å and 2 Pt at 2.91 Å.", "Formation energy: −1.365 eV per atom, from hcp Gd (space group P6_3/mmc, antiferromagnetic in the lowest state that our search found in r²SCAN0, unlike the real metal) and fcc Pt (space group Fm-3m; taken without spin, since in our test a weakly magnetic state that lay 0.09 eV per atom lower on a coarse k-mesh couldn't be kept through a relaxation).", "Magnetism: undecided, since r²SCAN0 can't rank its best parallel and opposed orders. The results here are for the one that is ferromagnetic, with a net moment of 7.24 μB per formula unit (μ₀M = 1.865 T). The moments within atomic spheres, whose radii are about 0.4 of each atom's shortest bond and so grow with it, are Gd 7.11, Pt −0.08 μB. r²SCAN searched the magnetic orders from 13 collinear starts, and its best with opposed spins was then relaxed in r²SCAN0, as were parallel spins. In r²SCAN0 it lies 0.4 meV per Gd below them, give or take 40 on these k-meshes, which is too little to rank them. In r²SCAN itself, the best order with opposed spins lies 4.0 meV per Gd above parallel spins.", "r²SCAN had relaxed the crystal to 22.61 Å³ per atom.", "Band gap (r²SCAN0): none, so it is a metal."], "on_the_method": {"caveats": ["Formation energy: −1.365 eV per atom, from hcp Gd (space group P6_3/mmc, antiferromagnetic in the lowest state that our search found in r²SCAN0, unlike the real metal) and fcc Pt (space group Fm-3m; taken without spin, since in our test a weakly magnetic state that lay 0.09 eV per atom lower on a coarse k-mesh couldn't be kept through a relaxation)."]}}, "run_times": {"this_calculation": ["r²SCAN single point, 9 runs (8 atoms, spin-polarised): from 10 s (90 k-points) to 32 s (180 k-points, light settings) on 4 vCPUs (AMD EPYC), summing to 2.6 min.", "r²SCAN single point, 13 runs (spin-polarised): from 10 s (16 atoms, 90 k-points, light settings) to 81 s (16 atoms, 96 k-points, light settings) on 16 vCPUs, summing to 7.2 min.", "r²SCAN relaxation, 3 runs (8 atoms, spin-polarised): from 16 s (200 k-points, 5 steps) to 50 s (480 k-points, 4 steps) on 16 vCPUs (AMD EPYC), summing to 1.7 min.", "r²SCAN0 single point, 4 runs (8 atoms, 90 k-points, spin-polarised): 2.3 to 8.3 min each on 16 vCPUs (AMD EPYC), summing to 22 min.", "PBEsol+U single point, 4 runs (8 atoms, 18 k-points, spin-polarised): 5 to 6 s each on 4 vCPUs (AMD EPYC), summing to 22 s.", "PBEsol+U search for the lowest filling of the orbitals, 2 runs (8 atoms, 18 k-points, spin-polarised, light settings): 15 to 19 s each on 4 vCPUs (AMD EPYC).", "r²SCAN0 relaxation, 2 runs (8 atoms, 90 k-points, spin-polarised, 5 steps): 7.0 to 15 min each on 16 vCPUs (AMD EPYC).", "Together these used 14 vCPU-hours."]}}